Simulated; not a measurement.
{"formula": "Mg3PdPt", "space_group": "Cmcm", "property": "Bader charges", "method": {"name": "r²SCAN, with Bader's analysis of the density", "program": "our DFT code", "known_error": "In our tests on over 100 crystals, our DFT code's and VASP's mean charges of an element differed by 0.01 e in the median, and by about 0.3 e at most, in perchlorates, where our DFT code's match a calculation with all the electrons."}, "notes": ["Sites are numbered by element in the order of the structure's list, and are given only where an element's atoms differ by 0.05 e or more.", "A Bader charge is not an oxidation state: in a salt it's usually smaller, and in an alloy it also counts how the atoms share the space.", "Our own script averages the atoms' charges, and gives any maximum of the density on a bond between two like atoms of a non-metal or metalloid to those atoms.", "Electrons between the atoms, as in an electride, count as an atom's unless the density has a maximum there.", "The values leave out spin–orbit coupling."], "values": {"mean_charges_e": {"Mg": 1.54, "Pd": -1.9, "Pt": -2.7}, "charges_of_unlike_sites_e": {"Mg1": 1.51, "Mg2": 1.6, "Mg3": 1.49}, "mean_basin_volumes_Å3": {"Mg": 6.2, "Pd": 29.7, "Pt": 35.1}}, "structure": {"cell": {"a": 4.567, "b": 15.989, "c": 4.57}, "sites": [["Mg", "4c", 0, 0.0634, 0.25], ["Mg", "4c", 0, 0.2498, 0.25], ["Mg", "4c", 0, 0.4356, 0.25], ["Pd", "4c", 0, 0.6535, 0.25], ["Pt", "4c", 0, 0.8484, 0.25]], "relaxed_in": "r²SCAN", "starting_structure": "a calculated one from the Alexandria database"}, "ground_state": {"method": "r²SCAN", "program": "our DFT code", "energy_above_hull_meV_per_atom": 42, "magnetic_order": "none"}, "run_times": {"this_property": ["Our DFT code, r²SCAN single point with Bader charges (10 atoms, 540 k-points): 36 s on 4 vCPUs (AMD EPYC)."]}}